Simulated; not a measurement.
{"formula": "Na2PuBr2Cl4", "space_group": "C2/m", "property": "Bader charges", "method": {"name": "r²SCAN+U (U = 1 eV on Pu), with Bader's analysis of the density", "program": "our DFT code", "known_error": "In our tests on over 100 crystals, our DFT code's and VASP's mean charges of an element differed by 0.01 e in the median, and by about 0.3 e at most, in perchlorates, where our DFT code's match a calculation with all the electrons."}, "notes": ["A Bader charge is not an oxidation state: in a salt it's usually smaller, and in an alloy it also counts how the atoms share the space.", "Our own script averages the atoms' charges, and gives any maximum of the density on a bond between two like atoms of a non-metal or metalloid to those atoms.", "The values leave out spin–orbit coupling.", "The remaining notes are on the crystal's structure and ground state.", "r²SCAN+U can choose the wrong magnetic order, or give one to a crystal that really has none."], "caution": "The crystal's structure or ground state is in some doubt; see the notes after the results.", "values": {"mean_charges_e": {"Na": 0.9, "Pu": 2.23, "Br": -0.62, "Cl": -0.69}, "mean_basin_volumes_Å3": {"Na": 10.5, "Pu": 18.4, "Br": 43.3, "Cl": 35.6}}, "structure": {"cell": {"a": 12.325, "b": 7.49, "c": 6.783, "beta": 119.12}, "sites": [["Na", "4i", 0.252, 0, 0.6502], ["Pu", "2a", 0, 0, 0], ["Br", "4i", 0.2396, 0, 0.0698], ["Cl", "8j", 0.0779, 0.2384, 0.3228]], "relaxed_in": "r²SCAN+U (U = 1 eV on Pu)", "starting_structure": "a calculated one, made by putting other elements into a structure from the Materials Project or the Crystallography Open Database and relaxing it with the learned potential PET-OMat"}, "ground_state": {"method": "r²SCAN+U", "program": "our DFT code", "energy_above_hull_meV_per_atom": 36, "magnetic_order": "ferromagnetic", "kind_of_order_is_decided_in_this_method": false}, "notes_on_the_results": {"notes": ["The remaining notes are on the crystal's structure and ground state.", "The ground state's moments on plutonium are the spins alone, without the orbital moments that spin–orbit coupling brings. The real moments on plutonium, and their order, may be quite different, or they may vanish.", "The magnetic order is undecided, since the lowest states are too close to rank with confidence.", "The gap depends on the order: in r²SCAN+U and on the same k-points, another state, with opposed spins and no net moment, has a gap that is 0.10 eV wider."]}, "run_times": {"this_property": ["Our DFT code, r²SCAN+U single point with Bader charges (9 atoms, 144 k-points, spin-polarised): 36 s on 16 vCPUs (Intel Xeon)."]}}